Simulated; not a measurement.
{"formula": "La2Sc2Si2O", "space_group": "I4/mmm", "property": "relaxed structure and formation energy", "method": {"name": "r²SCAN", "program": "dft", "known_error": "On alloys and other crystals with few anions or none in our tests, it missed measured formation enthalpies by 0.05 eV per atom and volumes by 1.5% on average. Its competing phases and elements may have used one too. Put on one zero, their energies agreed within 0.13 meV per atom in nine of ten, but about one magnetic run in fifty ended in another state."}, "notes": ["A learned potential took the relaxation's first steps, and DFT finished it. No distortion of lower symmetry was looked for, except any that an order of spins or orbitals brings, so the crystal may be unstable against one.", "The hull is built from a list of measured and predicted phases of these elements, in the same method. Most of those were relaxed by a learned potential and then loosely by DFT, which in a few left the potential's cell as it was.", "In our tests the cohesive energies of 22 transition metals missed by 0.4 eV per atom on average, and a compound carries its elements' errors in proportion.", "The states at the Fermi level are averaged over about 0.1 eV.", "Our list of phases has no other structure of this formula, so none was compared.", "r²SCAN can give a metal moments that are too large, or that the real one lacks, and can choose the wrong order."], "values": {"formation_energy_eV_per_atom": -1.565, "energy_above_hull_meV_per_atom": 0, "cohesive_energy_eV_per_atom": 5.58, "band_gap_eV": 0.0, "states_at_fermi_level_per_eV_per_atom": 0.41, "unenhanced_sommerfeld_coefficient_mJ_per_K2_per_mol_of_atoms": 0.98, "density_g_per_cm3": 4.82, "volume_Å3_per_atom": 21.63, "magnetic_order": "ferromagnetic", "kind_of_order_is_decided_in_this_method": true, "net_moment_μB_per_formula_unit": 1.65, "dimensions_of_bonding": 3, "is_polar": false, "nearest_neighbours_Å": {"Sc–O": 2.16, "La–O": 2.82, "Sc–Si": 2.91}, "neighbours": {"La": "1 O at 2.82 Å, 5 Si (4 at 3.18 and 1 at 3.36 Å), 4 Sc at 3.55 Å and 4 La at 3.93 Å", "Sc": "2 O at 2.16 Å (180° apart), 4 Si at 2.91 Å, 4 Sc at 3.05 Å and 4 La at 3.55 Å", "Si": "4 Sc at 2.91 Å and 5 La (4 at 3.18 and 1 at 3.36 Å)", "O": "4 Sc at 2.16 Å and 2 La at 2.82 Å [OSc₄La₂ octahedron]"}, "shortest_distances_of_other_pairs_Å": {"Si–Si": 3.89}, "lowest_mixture_of_other_formulas": [{"formula": "LaScSi", "space_group": "I4/mmm", "share_of_atoms": 0.306, "formation_energy_eV_per_atom": -0.699, "structure_is_from": "the Materials Project"}, {"formula": "La4Si3", "space_group": "I-43d", "share_of_atoms": 0.238, "formation_energy_eV_per_atom": -0.762, "structure_is_by_analogy": true}, {"formula": "LaScO3", "space_group": "Pnma", "share_of_atoms": 0.238, "formation_energy_eV_per_atom": -3.833, "structure_is_from": "the Materials Project"}, {"formula": "Sc5Si3", "space_group": "P6_3/mcm", "share_of_atoms": 0.218, "formation_energy_eV_per_atom": -0.81, "structure_is_from": "the Materials Project"}], "energy_above_that_mixture_meV_per_atom": -80}, "structure": {"cell": {"a": 4.316, "c": 16.251}, "sites": [["La", "4e", 0, 0, 0.1736], ["Sc", "4c", 0, 0.5, 0], ["Si", "4e", 0, 0, 0.3803], ["O", "2a", 0, 0, 0]], "relaxed_in": "r²SCAN", "before_relaxation": {"source": "a calculated one from the Alexandria database", "space_group": "I4/mmm", "cell": {"a": 4.33, "c": 16.122}, "sites": [["La", "4e", 0, 0, 0.1731], ["Sc", "4c", 0, 0.5, 0], ["Si", "4e", 0, 0, 0.3785], ["O", "2a", 0, 0, 0]]}}, "notes_on_the_results": {"notes": ["The formation energy is relative to double hcp La, hcp Sc (ferromagnetic in r²SCAN, unlike the real metal; the moments lower it by about 40 meV per atom), diamond Si and O₂ molecules.", "The relaxed crystal is itself among the listed phases, one from Alexandria."]}, "run_times": {"relaxation_and_ground_state": ["The learned potential PET-MAD, first guess at the structure, which DFT may not use (7 atoms): 13 s on 4 vCPUs (AMD EPYC).", "r²SCAN single point, 9 runs: from 8 s (7 atoms, 243 k-points, light settings) to 55 s (7 atoms, 576 k-points, spin-polarised) on 4 vCPUs (AMD EPYC), summing to 3.2 min.", "r²SCAN single point, 5 runs (14 atoms, spin-polarised): from 15 s (128 k-points, light settings) to 18 s (288 k-points) on 16 vCPUs (AMD EPYC), summing to 85 s.", "r²SCAN relaxation, 3 runs (spin-polarised): from 14 s (7 atoms, 243 k-points, 5 steps) to 28 s (14 atoms, 288 k-points, 4 steps) on 16 vCPUs (AMD EPYC), summing to 57 s.", "r²SCAN single point with band energies (7 atoms, 576 k-points, bands at 157 k-points, spin-polarised): 18 s on 16 vCPUs (AMD EPYC).", "Together these used 56 vCPU-minutes."]}}